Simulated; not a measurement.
{"material": "amorphous SiO₂/largely crystalline HfO₂ with an oxide layer of 75% Li and 25% Eu", "family": "dipole layers between amorphous silica and largely crystalline hafnia", "design": {"dopant": "Li", "codopant": "Eu", "share": 25}, "added_cations_1e14_per_cm2": {"Eu": 1.81, "Li": 5.44}, "method": "Learned potentials made this structure. NEP89 quenched the two films, and PET-MAD relaxed them, and then, with every mass set to 25 u, melted the middle of the stack at 5000 K, held it at 3200 K for 4.5 ps, cooled it to 1400 K in 9 ps and then to 100 K, and relaxed it. r²SCAN in VASP at 420 eV (PAW, Γ point, dipole correction) then relaxed it for up to 12 steps, towards 0.12 eV/Å. Atoms tagged 0 stayed where the potentials put them, and those tagged 2 moved as one body. A threshold shift is the vacuum step of a blank, which is the same stack with a layer of HfO₂, less this stack's. The learned potential is poor for open 4f shells, so it melted Y in place of Eu, and only the DFT relaxation tells the two apart. There Eu is trivalent, with its 4f electrons held in the core, so their levels are left out of the gap. Our DFT code has no PAW file of Eu, Gd or Yb with 4f in the core, so VASP calculated these cells. The undoped ones are our DFT code's.", "check_against_measurements": "This method missed its check: for six elements, differences between mean shifts were 0.32 V off, where 0.25 was allowed and predicting no change gives 0.44. That supports a large change's direction, and not its size. The other quantities are unchecked. No measured shift was compared for Eu. No measured shift was compared for Li.", "limits": "There is no silicon channel, gate metal or fixed charge, and the layer was put at the interface by hand. The potentials have no explicit long-range electrostatics. PET-MAD's energies favour large dipoles more than r²SCAN's do, so it probably exaggerates differences between layers. The slab's free faces can set its gap. The melt's height is fixed by an assumed volume for each oxide, which the added thickness mostly repeats.", "note": "This is one small glass. Its step scatters from glass to glass by 0.6 to 1.2 V, depending on the layer, so only the mean of many is a prediction. A state's shares are of its weight inside VASP's PAW spheres, and another division would give other shares.", "zero_of_the_shifts": "The blank only adds HfO₂ to HfO₂, which should shift nothing, yet its vacuum step lies 0.26 ± 0.05 V from that of the stack with no layer, for an unknown cause. So the zero of these shifts is unsure by about that much, and those from the blank were mostly more negative than the measured ones.", "threshold_shift_of_all_cells_V": {"mean": -0.708, "standard_error": 0.075, "cells": 128, "mean_from_the_stack_with_no_layer": -0.443}, "r2SCAN": {"vacuum_step_hafnia_less_silica_eV": 0.545, "slab_gap_eV": 3.728, "highest_filled_state_shares": {"O": 0.94, "Si": 0.0, "Hf": 0.06, "Li": 0.0, "Eu": 0.0}, "lowest_empty_state_shares": {"O": 0.5, "Si": 0.27, "Hf": 0.17, "Li": 0.02, "Eu": 0.04}, "threshold_shift_V": -1.429, "largest_force_left_eV_per_angstrom": 0.098, "dopants": {"Eu": {"effective_coordination_number": 4.71, "oxygen_bond_angstrom": 2.282, "share_of_its_oxygens_on_Si": 0.11, "share_of_its_oxygens_on_Hf": 0.89}, "Li": {"effective_coordination_number": 3.04, "oxygen_bond_angstrom": 1.965, "share_of_its_oxygens_on_Si": 0.42, "share_of_its_oxygens_on_Hf": 0.74}}, "Si_O_Si_bridges": 45, "oxygens_on_one_Si": 6, "O_O_bonds": 0}, "structure_from_the_learned_potentials": {"cell_angstrom": [10.5, 10.5, 28.0], "elements": "O Si O O O O Si O O O Si O O Si O O Si Si Si O O Si O O O Si Si O Si O O O Si O O Si Si O O Si O Si O Si O O O O Si Si O O Si O O Si O O Si O O O O O O O Si O O O Si O O O Hf O O O O O Hf O O Hf O O Hf O O O Hf O O O Hf O O O Hf O Hf O O O O O O O O O O O Hf O O Hf Hf Hf O O Hf O O Hf Hf Hf Hf Hf Hf Hf O O O Hf Hf Hf O O O O O O Hf O O Li Li O Eu O Li Li O Eu Li O O Li", "tags": "01001000101100110111010010110011010010011000100000010010000101110110111111221222111211221221211221211122211212222211212222212122211111112111121211111111111111", "positions_angstrom": [[7.891, 5.193, 6.483], [9.297, 1.835, 10.523], [6.822, 0.282, 8.213], [1.609, 0.13, 8.164], [1.789, 1.478, 10.451], [0.536, 1.276, 6.042], [8.693, 3.921, 7.148], [8.406, 7.182, 8.185], [0.66, 9.156, 12.107], [0.491, 7.145, 8.077], [8.825, 4.68, 10.264], [7.798, 1.787, 9.991], [2.058, 3.404, 5.534], [9.74, 7.282, 9.123], [9.686, 6.09, 10.266], [6.831, 8.898, 10.262], [4.563, 2.6, 8.422], [1.176, 10.009, 13.459], [3.166, 4.932, 11.795], [7.324, 4.914, 10.81], [5.439, 8.671, 7.917], [9.703, 9.413, 11.398], [3.94, 5.146, 5.395], [1.858, 6.798, 5.804], [2.865, 5.36, 10.237], [4.308, 0.776, 6.093], [5.965, 5.758, 11.128], [10.464, 10.2, 14.464], [6.03, 9.64, 9.067], [7.02, 7.79, 6.01], [6.06, 9.545, 12.924], [3.705, 0.948, 12.054], [7.302, 1.797, 8.479], [9.854, 8.703, 9.928], [4.41, 7.724, 5.649], [0.564, 7.515, 6.481], [6.87, 8.59, 11.901], [9.622, 7.086, 5.853], [4.414, 2.258, 5.345], [2.346, 1.841, 11.941], [9.526, 0.544, 11.47], [1.221, 1.483, 8.966], [6.127, 2.892, 8.52], [3.434, 6.524, 6.131], [4.82, 4.9, 11.958], [3.928, 3.719, 7.468], [5.436, 10.142, 5.736], [4.317, 1.161, 7.685], [8.194, 6.815, 6.604], [3.628, 3.622, 5.879], [8.135, 2.38, 7.195], [1.445, 1.098, 13.038], [0.884, 2.815, 6.463], [3.536, 6.479, 7.741], [10.127, 1.512, 9.168], [1.424, 10.497, 6.542], [8.848, 4.271, 8.708], [2.868, 0.084, 5.805], [5.616, 8.594, 6.3], [9.528, 3.383, 11.049], [0.703, 9.109, 6.223], [6.411, 7.034, 12.028], [2.58, 3.425, 12.149], [4.958, 0.012, 10.005], [10.112, 3.799, 6.374], [4.145, 2.45, 9.974], [3.665, 6.557, 9.374], [1.507, 2.741, 7.979], [5.249, 6.248, 9.751], [8.486, 8.736, 12.209], [4.904, 1.366, 11.001], [3.108, 7.937, 9.953], [4.745, 4.278, 15.211], [6.259, 9.716, 16.995], [10.193, 0.551, 21.126], [8.445, 9.935, 20.839], [10.319, 6.272, 19.122], [6.693, 9.613, 22.651], [8.444, 7.212, 20.647], [8.441, 1.962, 20.64], [9.472, 1.158, 15.454], [3.154, 0.405, 18.814], [2.484, 9.171, 13.918], [4.942, 8.466, 22.228], [4.522, 7.164, 14.437], [0.439, 7.388, 14.888], [1.442, 8.468, 22.232], [1.442, 4.689, 20.842], [8.316, 1.46, 17.228], [4.942, 9.936, 20.836], [8.442, 3.213, 22.226], [7.159, 4.874, 18.818], [8.443, 4.687, 20.839], [9.342, 3.615, 18.173], [6.117, 6.13, 15.072], [3.194, 1.92, 22.595], [3.197, 7.172, 22.604], [7.104, 4.592, 14.118], [6.692, 5.8, 21.13], [3.291, 5.818, 18.879], [0.593, 3.344, 17.016], [5.542, 6.123, 16.98], [4.94, 4.688, 20.84], [6.689, 7.172, 22.599], [6.692, 1.921, 22.593], [0.652, 1.167, 16.918], [8.613, 9.792, 16.011], [4.939, 7.213, 20.644], [0.342, 5.323, 16.986], [4.94, 1.962, 20.639], [10.189, 1.919, 22.598], [1.442, 9.937, 20.839], [3.192, 0.551, 21.124], [1.439, 7.215, 20.649], [9.966, 10.305, 19.02], [8.801, 5.651, 17.968], [8.444, 8.465, 22.23], [2.53, 7.102, 14.542], [3.191, 9.614, 22.652], [1.439, 1.964, 20.642], [4.941, 3.213, 22.225], [10.194, 9.612, 22.655], [10.19, 7.17, 22.608], [6.677, 9.984, 14.933], [10.192, 5.803, 21.133], [1.637, 6.538, 18.029], [1.441, 3.215, 22.228], [6.694, 0.55, 21.124], [3.191, 5.803, 21.132], [7.526, 2.799, 18.655], [10.1, 3.057, 15.303], [6.741, 0.767, 19.023], [5.657, 2.969, 17.67], [9.156, 7.786, 15.648], [8.052, 10.023, 17.966], [4.242, 4.543, 17.083], [6.692, 4.361, 22.653], [7.305, 7.927, 14.779], [2.553, 3.4, 17.219], [8.749, 7.93, 17.72], [1.457, 8.507, 17.727], [10.192, 4.36, 22.655], [1.322, 10.365, 18.281], [3.19, 4.361, 22.655], [2.458, 6.046, 12.758], [9.754, 8.102, 19.341], [4.914, 6.959, 18.642], [5.091, 0.729, 15.147], [4.911, 0.909, 17.558], [7.703, 1.217, 14.454], [3.131, 9.657, 9.419], [1.958, 7.62, 11.416], [8.396, 5.922, 16.023], [5.999, 2.788, 13.996], [8.844, 4.491, 14.8], [2.739, 6.197, 16.318], [5.998, 2.002, 11.927], [4.165, 10.132, 13.524]]}, "structure_after_r2SCAN": {"cell_angstrom": [10.5, 10.5, 28.0], "elements": "O Si O O O O Si O O O Si O O Si O O Si Si Si O O Si O O O Si Si O Si O O O Si O O Si Si O O Si O Si O Si O O O O Si Si O O Si O O Si O O Si O O O O O O O Si O O O Si O O O Hf O O O O O Hf O O Hf O O Hf O O O Hf O O O Hf O O O Hf O Hf O O O O O O O O O O O Hf O O Hf Hf Hf O O Hf O O Hf Hf Hf Hf Hf Hf Hf O O O Hf Hf Hf O O O O O O Hf O O Li Li O Eu O Li Li O Eu Li O O Li", "tags": "01001000101100110111010010110011010010011000100000010010000101110110111111221222111211221221211221211122211212222211212222212122211111112111121211111111111111", "positions_angstrom": [[7.891, 5.193, 6.483], [9.319, 1.825, 10.518], [6.822, 0.282, 8.213], [1.609, 0.13, 8.164], [1.787, 1.448, 10.451], [0.536, 1.276, 6.042], [8.693, 3.921, 7.148], [8.406, 7.182, 8.185], [0.744, 9.127, 11.96], [0.491, 7.145, 8.077], [8.856, 4.664, 10.263], [7.831, 1.798, 9.972], [2.058, 3.404, 5.534], [9.74, 7.282, 9.123], [9.693, 6.09, 10.261], [6.865, 8.883, 10.213], [4.563, 2.6, 8.422], [1.244, 9.894, 13.368], [3.19, 4.852, 11.731], [7.342, 4.834, 10.766], [5.439, 8.671, 7.917], [9.746, 9.398, 11.349], [3.94, 5.146, 5.395], [1.858, 6.798, 5.804], [2.897, 5.25, 10.16], [4.308, 0.776, 6.093], [5.988, 5.676, 11.068], [10.48, 9.988, 14.304], [6.03, 9.64, 9.067], [7.02, 7.79, 6.01], [6.071, 9.44, 12.816], [3.728, 0.915, 12.042], [7.302, 1.797, 8.479], [9.844, 8.729, 9.857], [4.41, 7.724, 5.649], [0.564, 7.515, 6.481], [6.925, 8.506, 11.83], [9.622, 7.086, 5.853], [4.414, 2.258, 5.345], [2.357, 1.788, 11.944], [9.549, 0.524, 11.447], [1.221, 1.483, 8.966], [6.127, 2.892, 8.52], [3.434, 6.524, 6.131], [4.838, 4.831, 11.887], [3.928, 3.719, 7.468], [5.436, 10.142, 5.736], [4.317, 1.161, 7.685], [8.194, 6.815, 6.604], [3.628, 3.622, 5.879], [8.135, 2.38, 7.195], [1.481, 1.009, 13.031], [0.884, 2.815, 6.463], [3.536, 6.479, 7.741], [10.131, 1.514, 9.148], [1.424, 10.497, 6.542], [8.848, 4.271, 8.708], [2.868, 0.084, 5.805], [5.616, 8.594, 6.3], [9.575, 3.373, 11.036], [0.703, 9.109, 6.223], [6.473, 6.955, 11.929], [2.588, 3.371, 12.138], [4.92, -0.04, 9.978], [10.112, 3.799, 6.374], [4.135, 2.413, 9.961], [3.685, 6.492, 9.366], [1.507, 2.741, 7.979], [5.274, 6.168, 9.688], [8.541, 8.68, 12.143], [4.898, 1.31, 10.963], [3.142, 7.859, 9.986], [4.781, 4.167, 15.01], [6.351, 9.409, 16.81], [10.28, 0.165, 20.837], [8.533, 9.549, 20.55], [10.386, 5.932, 18.857], [6.781, 9.227, 22.362], [8.532, 6.826, 20.358], [8.528, 1.576, 20.351], [9.512, 0.943, 15.299], [3.197, 0.065, 18.604], [2.547, 9.059, 13.817], [5.03, 8.08, 21.939], [4.579, 7.048, 14.288], [0.501, 7.216, 14.654], [1.529, 8.082, 21.943], [1.529, 4.303, 20.553], [8.399, 1.188, 17.046], [5.03, 9.55, 20.548], [8.529, 2.827, 21.937], [7.224, 4.621, 18.587], [8.531, 4.301, 20.551], [9.402, 3.374, 17.886], [6.156, 5.95, 14.884], [3.281, 1.534, 22.306], [3.285, 6.786, 22.315], [7.152, 4.445, 13.908], [6.78, 5.414, 20.842], [3.369, 5.491, 18.624], [0.685, 3.129, 16.741], [5.619, 5.915, 16.787], [5.028, 4.302, 20.552], [6.777, 6.786, 22.31], [6.779, 1.535, 22.305], [0.718, 0.95, 16.701], [8.69, 9.544, 15.827], [5.026, 6.827, 20.355], [0.439, 5.085, 16.711], [5.028, 1.576, 20.351], [10.276, 1.533, 22.31], [1.529, 9.551, 20.55], [3.28, 0.165, 20.836], [1.527, 6.829, 20.36], [10.044, 10.03, 18.749], [8.844, 5.394, 17.713], [8.531, 8.079, 21.941], [2.598, 6.978, 14.448], [3.279, 9.228, 22.363], [1.526, 1.578, 20.353], [5.028, 2.827, 21.937], [10.282, 9.226, 22.366], [10.277, 6.784, 22.319], [6.745, 9.749, 14.808], [10.279, 5.417, 20.845], [1.696, 6.268, 17.84], [1.528, 2.829, 21.939], [6.782, 0.164, 20.835], [3.279, 5.417, 20.844], [7.631, 2.535, 18.438], [10.146, 2.825, 15.068], [6.843, 0.484, 18.779], [5.781, 2.747, 17.385], [9.22, 7.559, 15.437], [8.144, 9.735, 17.77], [4.331, 4.322, 16.907], [6.779, 3.975, 22.364], [7.371, 7.724, 14.565], [2.652, 3.164, 16.939], [8.832, 7.66, 17.498], [1.499, 8.232, 17.487], [10.279, 3.974, 22.367], [1.382, 10.096, 18.028], [3.278, 3.975, 22.366], [2.484, 5.981, 12.659], [9.832, 7.779, 19.11], [4.976, 6.712, 18.424], [5.136, 0.465, 15.022], [4.978, 0.647, 17.395], [7.746, 0.983, 14.322], [3.092, 9.6, 9.508], [2.005, 7.564, 11.459], [8.462, 5.705, 15.782], [6.046, 2.585, 13.938], [8.938, 4.318, 14.528], [2.815, 6.008, 16.142], [6.062, 1.902, 11.812], [4.236, 10.009, 13.495]]}, "run_times": ["melt and quench of 2 cells with the learned potential PET-MAD, 64 runs (158 atoms): 2,385 to 8,023 s each on 4 vCPUs (AMD EPYC, Intel Xeon).", "r²SCAN relaxation in VASP, 128 runs (158 atoms): 841 to 3,343 s each on 16 vCPUs (AMD EPYC, Intel Xeon).", "HSE06 single point in VASP, 4 runs (158 atoms): 1,158 to 1,667 s each on 16 vCPUs (AMD EPYC, Intel Xeon)."]}